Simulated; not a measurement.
{"formula": "CaZr2TeO8", "space_group": "Cmmm", "property": "electric field gradients and quadrupole couplings", "method": {"name": "r²SCAN", "program": "dft", "known_error": "In our tests on 74 crystals, 83 quadrupole couplings of various elements lay typically 10% from the measured ones, and within 25% four times in five, though small ones can be far off."}, "notes": ["The gradients are for atoms at rest. Vzz is the tensor's principal value of largest size. A coupling is the size of eQVzz/h, for the isotope's tabulated quadrupole moment Q (Stone, IAEA, INDC(NDS)-0833, 2021). A site's number counts its element's sites in the structure's order.", "Spin–orbit coupling is left out, which can move the gradients at and beside Te. In our tests it moved some heavy elements' by next to nothing, and Bi's in Bi₂Se₃ by over half.", "The remaining notes are on the crystal's structure and ground state.", "The gap in r²SCAN is typically 20 to 30% too narrow, by our tests."], "values": {"sites": {"Ca": {"Vzz_1e21_V_per_m2": 5.54, "asymmetry": 0.37, "isotope": "43Ca", "quadrupole_coupling_size_MHz": 5.47, "highest_NQR_line_MHz": 1.15}, "Zr": {"Vzz_1e21_V_per_m2": 7.0, "asymmetry": 0.21, "isotope": "91Zr", "quadrupole_coupling_size_MHz": 29.8, "highest_NQR_line_MHz": 8.86}, "Te": {"Vzz_1e21_V_per_m2": 5.22, "asymmetry": 0.38}, "O1": {"Vzz_1e21_V_per_m2": -1.65, "asymmetry": 0.61, "Vzz_axis": "along b (towards a neighbouring Ca)", "isotope": "17O", "quadrupole_coupling_size_MHz": 1.02, "highest_NQR_line_MHz": 0.288}, "O2": {"Vzz_1e21_V_per_m2": 12.1, "asymmetry": 0.49, "Vzz_axis": "along b (towards a neighbouring Te)", "isotope": "17O", "quadrupole_coupling_size_MHz": 7.48, "highest_NQR_line_MHz": 2.15}, "O3": {"Vzz_1e21_V_per_m2": 11.6, "asymmetry": 0.13, "Vzz_axis": "towards a neighbouring Te", "isotope": "17O", "quadrupole_coupling_size_MHz": 7.16, "highest_NQR_line_MHz": 2.14}}}, "structure": {"cell": {"a": 6.759, "b": 6.889, "c": 6.605}, "sites": [["Ca", "2a", 0, 0, 0], ["Zr", "4l", 0, 0.5, 0.2442], ["Te", "2d", 0, 0, 0.5], ["O", "4i", 0, 0.3204, 0], ["O", "4j", 0, 0.285, 0.5], ["O", "8o", 0.195, 0, 0.2894]], "relaxed_in": "r²SCAN", "starting_structure": "a calculated one from the Alexandria database"}, "ground_state": {"method": "r²SCAN", "program": "dft", "energy_above_hull_meV_per_atom": 63, "magnetic_order": "none"}, "notes_on_the_results": {"notes": ["By Löwdin's projections, O1's p orbital along the axis of Vzz holds 1.66 electrons, and the two across it 1.66 each on average; O2's p orbital along the axis of Vzz holds 1.50 electrons, and the two across it 1.79 each on average; O3's p orbital along the axis of Vzz holds 1.50 electrons, and the two across it 1.78 each on average. These counts move charge from anions to cations, so they compare only between sites with like neighbours, and to about 0.03 electron. In our tests such counts followed large changes of a gradient, but not always those of about 10%."]}, "run_times": {"this_property": ["r²SCAN single point with electric field gradients (12 atoms, 256 k-points): 13 s on 4 vCPUs (AMD EPYC).", "r²SCAN single point (12 atoms, 256 k-points): 20 s on 4 vCPUs (AMD EPYC).", "Together these used 2.2 vCPU-minutes."]}}